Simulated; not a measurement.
{"formula": "SrNpO2(SeO3)2", "space_group": "P-1", "property": "orbital make-up of the electronic states", "method": {"name": "r²SCAN+U (U = 1 eV on Np), with Löwdin's projections of the states", "program": "dft", "known_error": "We haven't tested it with a U on an f shell, and without a U another choice of orbitals often changes a share by 10 to 60% of itself, and typically moves a centre by 0.1 eV, or by 0.3 for an early metal's d and 0.7 for a metal's p."}, "notes": ["The DFT code projects the states on free atoms' orbitals, made orthogonal by Löwdin's method, and our own script averages over energy, so counts and shares are approximate.", "A shell's centre is the mean energy of the middle 80% of its filled states, over all its element's atoms, and its marks are the means around their 10% and 90% points. Its count includes its share of the bonds, so a formally empty shell has one too.", "What a shell has below the lowest energy that is counted, as in the 2s bands of N, O and F, is left out, so its count can be short.", "Energies are from the valence-band top, and states are counted down to −12 eV. A shell may have gaps between its marks, so its centre is a mean and needn't be a level. Weight in a distant band can pull a mark far out, and the centre too.", "The U lowers the filled states of the shell that it acts on and raises the empty ones, so these figures depend on its size.", "In reality the 5f states of Np are much changed by spin–orbit coupling and by correlation, which are left out, so their figures are only a rough guide.", "The shares of the highest filled and the lowest empty state are means over any states that are degenerate with them. Those within 0.3 eV can differ, since a flatter band nearby can outweigh that state.", "The rest of the states lies in shells that aren't named, such as most elements' outer s, or in no orbital, as between the atoms. Most metals' empty p shells aren't projected on, so their neighbours' counts and shares take in part of that weight.", "The empty d shell of Sr is projected on for the shares, and not for the counts.", "The d shells of Sr and Np are wide enough to take in part of the neighbours' states, so their weight in the filled states can be too high.", "These states are calculated without spin–orbit coupling, which would split Se 4p.", "The remaining notes are on the crystal's structure and ground state.", "The ground state's moments on neptunium are the spins alone, without the orbital moments that spin–orbit coupling brings. The real moments on neptunium, and their order, may be quite different, or they may vanish.", "With spin–orbit coupling a gap in r²SCAN+U is usually too narrow, so it needn't be nearer the real one than the gap without.", "r²SCAN+U can choose the wrong magnetic order, or give one to a crystal that really has none."], "caution": "The crystal's structure or ground state is in some doubt; see the notes after the results.", "values": {"filled_shells": {"Np 6d": {"electrons_per_atom": 1.6, "centre_eV": -3.59, "lower_mark_eV": -5.6, "upper_mark_eV": -2.0}, "Np 5f": {"electrons_per_atom": 3.7, "centre_eV": -1.64, "lower_mark_eV": -3.1, "upper_mark_eV": -0.2}, "Se 4p": {"electrons_per_atom": 2.1, "centre_eV": -4.52, "lower_mark_eV": -5.9, "upper_mark_eV": -1.0}, "O 2p": {"electrons_per_atom": 4.7, "centre_eV": -2.42, "lower_mark_eV": -5.3, "upper_mark_eV": -0.6}}, "shares_within_0.3_eV_of_the_valence_band_top_percent": {"O 2p": 52, "Np 5f": 30, "Se 4p": 8, "Sr 4d": 1, "the rest": 9}, "shares_within_0.3_eV_of_the_conduction_band_bottom_percent": {"Np 5f": 87, "O 2p": 9, "Se 4p": 1, "Np 6d": 1, "the rest": 2}, "shares_of_the_highest_filled_state_percent": {"O 2p": 69, "Se 4p": 11, "Np 5f": 6, "Sr 4d": 1, "the rest": 12}, "shares_of_the_lowest_empty_state_percent": {"Np 5f": 90, "O 2p": 6, "Se 4p": 2, "Np 6d": 1, "the rest": 1}}, "structure": {"cell": {"a": 5.718, "b": 6.802, "c": 11.281, "alpha": 104.37, "beta": 93.95, "gamma": 109.71}, "sites": [["Sr", "2i", 0.165, 0.252, 0.4389], ["Np", "2i", 0.3314, 0.7325, 0.836], ["Se", "2i", 0.1982, 0.1885, 0.8768], ["Se", "2i", 0.2295, 0.6957, 0.3418], ["O", "2i", 0.0576, 0.5167, 0.6563], ["O", "2i", 0.0672, 0.6574, 0.9089], ["O", "2i", 0.1789, 0.8975, 0.4424], ["O", "2i", 0.1807, 0.9792, 0.7523], ["O", "2i", 0.3838, 0.4128, 0.8408], ["O", "2i", 0.4056, 0.1948, 0.2415], ["O", "2i", 0.4216, 0.6263, 0.4273], ["O", "2i", 0.4056, 0.135, 0.9702]], "relaxed_in": "r²SCAN+U (U = 1 eV on Np)", "starting_structure": "a guess, made by putting other elements into another crystal's structure, and relaxing or resizing it with learned potentials"}, "ground_state": {"method": "r²SCAN+U", "program": "dft", "energy_above_hull_meV_per_atom": 16, "magnetic_order": "antiferromagnetic", "kind_of_order_is_decided_in_this_method": false}, "notes_on_the_results": {"notes": ["The remaining notes are on the crystal's structure and ground state.", "The magnetic order is undecided, since the lowest states are too close to rank with confidence.", "The gap depends on the order: in r²SCAN+U and on the same k-points, another state, with a net moment of 1.0 μB per formula unit, has a gap that is 0.09 eV narrower.", "The electrons with a U may settle in several states, and this is the lowest that a search found in this cell."]}, "run_times": {"this_property": ["r²SCAN+U single point with density of states, 2 runs (24 atoms, 60 k-points, 594-point k-mesh for the density of states, spin-polarised): 8.7 to 15 min each on 16 vCPUs (Intel Xeon).", "Of these, the runs added for the analysis of the shells (methods run: r²SCAN+U) used 2.3 vCPU-hours.", "Of these, the runs added for the analysis of the band edges (methods run: r²SCAN+U) used 4.0 vCPU-hours.", "A calculation may also rest on runs that weren't added for it."]}}